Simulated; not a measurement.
{"material": "amorphous SiO₂/largely crystalline HfO₂ with an oxide layer of 75% Lu and 25% Pm", "family": "dipole layers between amorphous silica and largely crystalline hafnia", "design": {"dopant": "Pm", "codopant": "Lu", "share": 75}, "added_cations_1e14_per_cm2": {"Lu": 5.44, "Pm": 1.81}, "method": "Learned potentials made this structure. NEP89 quenched the two films, and PET-MAD relaxed them, and then, with every mass set to 25 u, melted the middle of the stack at 5000 K, held it at 3200 K for 4.5 ps, cooled it to 1400 K in 9 ps and then to 100 K, and relaxed it. r²SCAN in our DFT code at 500 eV (PAW, Γ point, dipole correction) then relaxed it for up to 12 steps, towards 0.12 eV/Å. Atoms tagged 0 stayed where the potentials put them, and those tagged 2 moved as one body. The undoped stacks' and crystalline oxides' values were calculated beforehand in our DFT code, with the same PAW files. A threshold shift is the vacuum step of a blank, which is the same stack with a layer of HfO₂, less this stack's. The learned potential is poor for open 4f shells, so it melted La in place of Pm, and only the DFT relaxation tells the two apart. There Pm is trivalent, with its 4f electrons held in the core, so their levels are left out of the gap.", "check_against_measurements": "This method missed its check: for six elements, differences between mean shifts were 0.32 V off, where 0.25 was allowed and predicting no change gives 0.44. That supports a large change's direction, and not its size. The other quantities are unchecked. No measured shift was compared for Lu. No measured shift was compared for Pm.", "limits": "There is no silicon channel, gate metal or fixed charge, and the layer was put at the interface by hand. The potentials have no explicit long-range electrostatics. PET-MAD's energies favour large dipoles more than r²SCAN's do, so it probably exaggerates differences between layers. The slab's free faces can set its gap. The melt's height is fixed by an assumed volume for each oxide, which the added thickness mostly repeats.", "note": "This is one small glass. Its step scatters from glass to glass by 0.6 to 1.2 V, depending on the layer, so only the mean of many is a prediction. A state's shares are as our DFT code divides it among the atoms, and another division would give other shares.", "caution": "Some of these results are doubtful; see the notes after them.", "zero_of_the_shifts": "The blank only adds HfO₂ to HfO₂, which should shift nothing, yet its vacuum step lies 0.26 ± 0.05 V from that of the stack with no layer, for an unknown cause. So the zero of these shifts is unsure by about that much, and those from the blank were mostly more negative than the measured ones.", "threshold_shift_of_all_cells_V": {"mean": -0.288, "standard_error": 0.068, "cells": 128, "mean_from_the_stack_with_no_layer": -0.024}, "r2SCAN": {"vacuum_step_hafnia_less_silica_eV": -2.428, "slab_gap_eV": 3.964, "highest_filled_state_shares": {"O": 0.91, "Si": 0.02, "Hf": 0.01, "Pm": 0.0, "Lu": 0.06}, "lowest_empty_state_shares": {"O": 0.39, "Si": 0.0, "Hf": 0.61, "Pm": 0.0, "Lu": 0.0}, "threshold_shift_V": 1.68, "largest_force_left_eV_per_angstrom": 0.108, "dopants": {"Lu": {"effective_coordination_number": 5.0, "oxygen_bond_angstrom": 2.189, "share_of_its_oxygens_on_Si": 0.54, "share_of_its_oxygens_on_Hf": 0.46}, "Pm": {"effective_coordination_number": 5.62, "oxygen_bond_angstrom": 2.393, "share_of_its_oxygens_on_Si": 0.73, "share_of_its_oxygens_on_Hf": 0.36}}, "Si_O_Si_bridges": 37, "oxygens_on_one_Si": 22, "O_O_bonds": 0}, "structure_from_the_learned_potentials": {"cell_angstrom": [10.5, 10.5, 29.0], "elements": "O Si Si O Si Si O O O O O O O O Si Si O Si O O Si O Si O O O O O O O O O Si Si Si Si O Si O O O O O O O O O Si Si Si O O Si O Si Si Si O O Si O Si O O O O O O O O Si O O O O Hf O Hf Hf O O Hf O O Hf O O O O O O O O O Hf O O O O Hf Hf O Hf Hf Hf O O Hf O Hf O O Hf Hf Hf O Hf O Hf Hf O Hf O O O O O O O O O O O O Hf O O Hf O O Hf Hf O O O O Pm O Lu O O Lu Lu O Pm O Lu O O Lu O O Lu O", "tags": "00111101010010011110101010000111100000111001111110000100010111100000100121211221211121122222111212121221122221222221121211111112212111122221121211111111111111111111", "positions_angstrom": [[3.792, 8.636, 7.644], [7.759, 6.128, 5.911], [9.448, 1.072, 9.348], [7.645, 7.436, 13.11], [10.336, 8.8, 8.777], [9.127, 7.992, 12.856], [2.529, 9.743, 5.715], [4.206, 4.978, 9.81], [0.84, 8.974, 7.518], [9.583, 7.404, 8.828], [9.82, 1.981, 8.046], [0.315, 0.647, 6.026], [0.706, 8.879, 10.145], [5.934, 2.507, 5.62], [5.158, 8.145, 8.385], [2.413, 10.281, 16.327], [8.222, 1.592, 10.248], [3.191, 1.078, 9.124], [6.257, 4.906, 11.529], [5.305, 6.587, 8.003], [0.286, 9.925, 11.307], [7.894, 6.068, 7.522], [3.709, 6.187, 14.864], [7.062, 10.428, 5.575], [4.016, 3.523, 11.841], [6.581, 5.103, 5.463], [7.075, 1.338, 7.772], [5.059, 8.904, 5.337], [7.426, 7.683, 5.502], [5.14, 8.363, 9.977], [10.138, 6.936, 12.141], [6.173, 0.277, 10.118], [5.145, 4.068, 10.793], [0.003, 4.905, 6.05], [1.467, 10.311, 6.799], [2.9, 5.617, 5.844], [6.392, 8.9, 7.642], [5.436, 4.038, 5.928], [1.311, 4.174, 11.381], [3.312, 4.612, 15.099], [5.541, 9.762, 12.264], [0.161, 3.307, 5.896], [8.515, 2.015, 5.724], [5.128, 6.353, 14.063], [9.178, 9.398, 11.836], [9.84, 8.509, 14.214], [2.594, 2.23, 10.123], [6.296, 2.07, 15.509], [6.09, 1.549, 9.058], [7.073, 1.446, 6.154], [10.377, 5.223, 7.648], [4.625, 1.343, 8.352], [3.629, 8.592, 6.008], [9.023, 5.092, 9.896], [6.535, 8.962, 6.003], [9.963, 1.967, 6.426], [4.356, 5.309, 8.267], [6.358, 0.575, 14.836], [9.2, 5.596, 5.328], [2.474, 3.043, 11.553], [3.563, 10.393, 10.231], [5.0, 9.795, 10.743], [9.273, 10.037, 8.772], [1.372, 5.433, 5.376], [4.016, 4.548, 5.257], [2.956, 5.472, 7.469], [5.168, 4.098, 7.543], [2.117, 0.875, 7.873], [0.089, 0.861, 10.551], [3.246, 7.139, 5.436], [9.157, 5.873, 8.501], [7.742, 2.074, 16.428], [4.245, 7.515, 23.743], [7.83, 3.943, 20.114], [0.748, 10.329, 23.698], [5.973, 10.292, 19.652], [2.238, 1.813, 18.902], [0.747, 3.71, 22.208], [4.248, 8.961, 22.221], [4.214, 3.924, 20.058], [5.999, 5.124, 21.727], [2.407, 5.473, 19.586], [4.285, 6.432, 19.724], [4.198, 9.169, 20.09], [4.246, 3.709, 22.211], [6.745, 3.331, 14.507], [2.294, 1.408, 16.251], [5.999, 10.374, 21.737], [0.746, 5.075, 23.683], [7.744, 10.329, 23.698], [7.749, 5.076, 23.684], [2.497, 5.123, 21.728], [8.812, 1.17, 13.645], [0.776, 9.661, 19.851], [7.949, 2.818, 18.393], [7.744, 2.271, 23.739], [0.468, 3.245, 15.521], [7.744, 7.516, 23.742], [5.87, 9.152, 18.043], [5.996, 6.371, 23.313], [7.665, 7.845, 18.106], [4.245, 2.269, 23.742], [0.747, 8.963, 22.224], [4.137, 2.852, 18.27], [2.297, 2.937, 14.896], [2.497, 2.594, 21.926], [9.497, 7.848, 21.932], [7.747, 8.962, 22.222], [9.495, 10.375, 21.742], [6.022, 5.289, 19.591], [5.996, 7.848, 21.931], [2.496, 10.376, 21.739], [9.496, 6.37, 23.314], [9.495, 1.128, 23.323], [2.496, 6.371, 23.313], [9.767, 1.608, 18.472], [9.505, 5.48, 19.582], [0.747, 2.271, 23.738], [9.306, 0.049, 19.602], [5.996, 1.124, 23.32], [0.938, 9.544, 16.176], [2.696, 0.097, 19.641], [0.667, 6.632, 19.905], [4.574, 1.161, 19.327], [8.956, 4.445, 13.049], [0.744, 4.066, 19.961], [7.491, 1.143, 19.47], [9.496, 2.596, 21.928], [4.251, 10.327, 23.695], [2.645, 4.213, 17.926], [4.248, 5.075, 23.684], [7.708, 6.47, 19.783], [2.401, 6.988, 18.151], [2.113, 2.377, 13.02], [4.305, 7.7, 18.099], [9.497, 5.123, 21.726], [5.995, 2.596, 21.927], [7.745, 3.71, 22.209], [2.497, 7.849, 21.931], [4.095, 7.197, 16.138], [10.066, 5.07, 11.561], [2.496, 1.126, 23.321], [7.742, 9.136, 20.053], [0.747, 7.515, 23.742], [1.273, 9.88, 12.521], [6.068, 3.715, 18.254], [8.899, 10.133, 15.698], [9.438, 6.848, 17.944], [7.627, 0.51, 11.992], [9.368, 4.178, 17.976], [6.038, 6.563, 17.927], [8.984, 2.98, 14.579], [1.525, 8.656, 14.153], [2.506, 6.872, 14.051], [5.578, 8.782, 14.634], [2.936, 9.692, 17.786], [6.828, 5.356, 13.378], [3.273, 9.717, 15.085], [5.888, 2.87, 9.977], [0.623, 8.088, 18.245], [4.938, 2.292, 16.378], [7.48, 8.43, 16.079], [0.767, 3.045, 17.947], [9.202, 9.425, 17.976]]}, "structure_after_r2SCAN": {"cell_angstrom": [10.5, 10.5, 29.0], "elements": "O Si Si O Si Si O O O O O O O O Si Si O Si O O Si O Si O O O O O O O O O Si Si Si Si O Si O O O O O O O O O Si Si Si O O Si O Si Si Si O O Si O Si O O O O O O O O Si O O O O Hf O Hf Hf O O Hf O O Hf O O O O O O O O O Hf O O O O Hf Hf O Hf Hf Hf O O Hf O Hf O O Hf Hf Hf O Hf O Hf Hf O Hf O O O O O O O O O O O O Hf O O Hf O O Hf Hf O O O O Pm O Lu O O Lu Lu O Pm O Lu O O Lu O O Lu O", "tags": "00111101010010011110101010000111100000111001111110000100010111100000100121211221211121122222111212121221122221222221121211111112212111122221121211111111111111111111", "positions_angstrom": [[3.792, 8.636, 7.644], [7.759, 6.128, 5.911], [9.347, 1.085, 9.303], [7.693, 7.548, 12.874], [10.315, 8.823, 8.762], [9.175, 8.08, 12.662], [2.529, 9.743, 5.715], [4.175, 4.979, 9.803], [0.84, 8.974, 7.518], [9.595, 7.406, 8.842], [9.82, 1.981, 8.046], [0.315, 0.647, 6.026], [0.689, 9.003, 10.117], [5.934, 2.507, 5.62], [5.158, 8.145, 8.385], [2.442, 10.298, 16.034], [8.084, 1.569, 10.173], [3.195, 1.08, 9.099], [6.359, 4.995, 11.326], [5.305, 6.587, 8.003], [0.237, 10.088, 11.226], [7.894, 6.068, 7.522], [3.755, 6.305, 14.41], [7.062, 10.428, 5.575], [4.156, 3.545, 11.835], [6.581, 5.103, 5.463], [7.075, 1.338, 7.772], [5.059, 8.904, 5.337], [7.426, 7.683, 5.502], [5.115, 8.328, 9.966], [10.234, 7.058, 11.967], [6.077, 0.276, 10.165], [5.204, 4.108, 10.723], [0.003, 4.905, 6.05], [1.467, 10.311, 6.799], [2.9, 5.617, 5.844], [6.392, 8.9, 7.642], [5.436, 4.038, 5.928], [1.462, 4.207, 11.402], [3.357, 4.773, 14.732], [5.377, 9.627, 12.222], [0.161, 3.307, 5.896], [8.515, 2.015, 5.724], [5.232, 6.501, 13.744], [9.164, 9.523, 11.754], [9.892, 8.52, 14.052], [2.67, 2.257, 10.104], [6.227, 2.178, 14.944], [6.104, 1.536, 9.073], [7.073, 1.446, 6.154], [10.377, 5.223, 7.648], [4.625, 1.343, 8.352], [3.629, 8.592, 6.008], [9.087, 5.083, 9.9], [6.535, 8.962, 6.003], [9.963, 1.967, 6.426], [4.356, 5.309, 8.267], [6.247, 0.841, 14.011], [9.2, 5.596, 5.328], [2.616, 3.06, 11.525], [3.485, 10.35, 10.174], [4.902, 9.752, 10.704], [9.227, 10.04, 8.739], [1.372, 5.433, 5.376], [4.016, 4.548, 5.257], [2.956, 5.472, 7.469], [5.168, 4.098, 7.543], [2.117, 0.875, 7.873], [0.011, 1.004, 10.477], [3.246, 7.139, 5.436], [9.157, 5.873, 8.501], [7.486, 1.877, 16.044], [4.179, 7.399, 23.26], [7.761, 3.821, 19.617], [0.682, 10.213, 23.215], [5.921, 10.166, 19.175], [2.104, 1.717, 18.75], [0.681, 3.593, 21.725], [4.182, 8.845, 21.738], [4.133, 3.772, 19.566], [5.933, 5.008, 21.243], [2.344, 5.312, 19.086], [4.221, 6.281, 19.266], [4.172, 9.037, 19.642], [4.18, 3.592, 21.727], [6.878, 3.516, 14.231], [2.462, 1.416, 16.243], [5.933, 10.258, 21.253], [0.68, 4.958, 23.2], [7.679, 10.212, 23.214], [7.683, 4.959, 23.2], [2.431, 5.007, 21.244], [8.923, 1.226, 13.588], [0.715, 9.486, 19.408], [7.847, 2.64, 17.926], [7.678, 2.155, 23.256], [0.674, 3.133, 15.276], [7.678, 7.399, 23.258], [5.806, 9.039, 17.571], [5.93, 6.254, 22.83], [7.619, 7.74, 17.576], [4.179, 2.153, 23.258], [0.681, 8.846, 21.74], [4.058, 2.7, 17.797], [2.621, 2.96, 14.765], [2.432, 2.478, 21.442], [9.431, 7.732, 21.448], [7.681, 8.846, 21.739], [9.43, 10.258, 21.258], [5.961, 5.165, 19.085], [5.93, 7.732, 21.447], [2.43, 10.259, 21.255], [9.43, 6.253, 22.83], [9.429, 1.011, 22.839], [2.43, 6.254, 22.83], [9.653, 1.364, 17.832], [9.423, 5.321, 19.053], [0.681, 2.155, 23.254], [9.254, -0.108, 19.126], [5.93, 1.007, 22.837], [0.93, 9.679, 15.829], [2.615, -0.042, 19.213], [0.584, 6.484, 19.394], [4.513, 0.972, 18.694], [9.136, 4.56, 12.958], [0.645, 3.944, 19.475], [7.46, 1.015, 19.078], [9.43, 2.48, 21.444], [4.185, 10.211, 23.212], [2.583, 4.034, 17.423], [4.182, 4.958, 23.2], [7.647, 6.338, 19.274], [2.358, 6.794, 17.653], [2.324, 2.319, 12.961], [4.24, 7.606, 17.682], [9.431, 5.007, 21.242], [5.929, 2.479, 21.444], [7.679, 3.594, 21.725], [2.431, 7.733, 21.448], [4.035, 7.34, 15.694], [10.247, 5.161, 11.477], [2.43, 1.009, 22.838], [7.683, 9.007, 19.561], [0.681, 7.399, 23.259], [1.24, 10.117, 12.426], [5.969, 3.547, 17.772], [9.044, 10.167, 15.4], [9.361, 6.667, 17.402], [7.482, 0.599, 12.045], [9.276, 3.967, 17.437], [5.967, 6.448, 17.429], [9.145, 3.073, 14.451], [1.571, 8.705, 13.842], [2.61, 6.971, 13.51], [5.528, 8.827, 14.356], [2.877, 9.499, 17.416], [6.972, 5.488, 13.144], [3.307, 9.818, 14.773], [5.901, 2.888, 9.932], [0.571, 7.914, 17.769], [4.744, 2.424, 15.647], [7.462, 8.562, 15.656], [0.722, 2.821, 17.516], [9.206, 9.225, 17.553]]}, "notes_on_the_results": {"known_limit": "Where our DFT code holds a lanthanide's 4f shell in the core, it uses pslibrary's PAW files with an added f projector. That projector was set by agreement with VASP, so a repeat in VASP isn't wholly independent. "}, "run_times": ["melt and quench of 2 cells with the learned potential PET-MAD, 64 runs (164 atoms): 2,552 to 5,030 s each on 4 vCPUs (AMD EPYC, Intel Xeon).", "r²SCAN relaxation in our DFT code, 128 runs (164 atoms): 147 to 1,136 s each on 16 vCPUs (AMD EPYC, Intel Xeon).", "HSE06 single point in our DFT code, 4 runs (164 atoms): 464 to 1,301 s each on 16 vCPUs (AMD EPYC, Intel Xeon)."]}